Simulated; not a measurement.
{"material": "amorphous C₉₅B₅ at 3.021 g/cm³", "nominal_atomic_percent": {"B": 5.0, "C": 95.0}, "how_its_cells_were_made": "Learned potentials (NEPs) cooled 6 melts of about 98 atoms (starting temperature 5200 to 5800 K) at 50 to 810 K/ps, at the stated density. Of several coolings of each, the amorphous one of lowest energy was annealed by the learned potential PET-MAD. The amorphous ones were 4 from NEP89. VASP, in r²SCAN+rVV10 without spin, then relaxed each glass's atoms at 0 K. Springs hindered gas molecules from forming while it was hot. The density is an input. So fast a quench leaves far more dangling bonds than a real film has, and the composition may really crystallise or unmix.", "cells": 4, "density": {"method": "It's an input.", "g_per_cm3": 3.02}, "pressure": {"method": "The static pressure at that density, in r²SCAN+rVV10 by our DFT code.", "known_error": "It was within 1.5 GPa of VASP's in 19 films. It depends on the quench, and isn't a prediction of a deposited film's stress.", "gpa": 0.8}, "thermal_conductivity": {"method": "Calculated by the harmonic theory of Allen and Feldman, in r²SCAN+rVV10 without spin, by our plane-wave PAW DFT code. That relaxed each cell's atoms again at its volume, to 0.003 eV/Å, and found its force constants by perturbation theory, at 500 eV and the k-point (¼, ¼, ¼). They were interpolated to 4×4×4 wavevectors. The long-ranged forces of the Born charges are left out in every cell, where the filled and empty levels at that k-point, which may be a defect's, lie within 0.5 eV, and the levels there are smeared by 0.05 eV. A mode's diffusivity sums its couplings to the others by the heat flux, and we gave that sum's delta function a Gaussian's standard deviation of 2.9 to 3.1 meV, which is four spacings of the lower half of the modes. The modes have Bose–Einstein statistics, and the structure is frozen at every temperature. Anharmonicity, the long free paths of sound waves, any electrons' heat and a film's interfaces are left out.", "known_error": "It failed its check, and can read far too low. For 17 films of silicon nitride, silicon and carbon at room temperature, it gave a median 0.7 of the measured value, and 0.4 to 1.0 for eight in ten. It told them apart no better than one constant does. Hydrogenated silicon came out at a third of the measured value, and a bulk diamond-like carbon at under a tenth. Three carbon films read 0.8 to 1.5 at room temperature, and 0.4 to 0.9 at 100 K.", "numerical_tests": "In tests on ten networks' cells, more k-points moved the value at 300 K by 1% or less, and the Born charges' forces by up to 3%. Twice the atoms raised silicon's by 11%. VASP's force constants, with our own sum, agreed within about 1% in one cell.", "cautions": ["Some of these results are doubtful; see the notes after them."], "at_300_k_w_per_m_k": 2.24, "its_standard_error_over_the_cells": 0.03, "by_cell_at_300_k_w_per_m_k": {"1": 2.21, "2": 2.27, "3": 2.3, "4": 2.19}, "thermal_diffusivity_at_300_k_mm2_per_s": 1.09, "by_temperature_w_per_m_k": {"100 K": 0.459, "150 K": 0.917, "200 K": 1.4, "250 K": 1.85, "300 K": 2.24, "400 K": 2.84, "500 K": 3.23, "600 K": 3.5}, "notes_on_the_results": {"cautions": ["In every cell, halving or doubling the Gaussian changes the value at 300 K by 13 to 19%.", "In every cell, halving or doubling the Gaussian changes the value at 100 K by 40 to 52%."]}}, "minimum_thermal_conductivity": {"method": "Cahill and Pohl's formula, for comparison, with the speeds of sound from Voigt's averages of VASP's r²SCAN+rVV10 elastic constants. For those a learned potential proposed how the ions follow a strain.", "known_error": "For 17 films, the value at 300 K was a median 0.75 of the measured one, and 0.55 to 1.5 for eight in ten. It told them apart no better than one constant does.", "longitudinal_and_transverse_speeds_km_per_s": [15.3, 9.71], "at_300_k_w_per_m_k": 1.8, "at_high_temperature_w_per_m_k": 5.5}, "thermodynamics": {"method": "Our harmonic sums over the same r²SCAN+rVV10 modes of our DFT code, at constant volume.", "known_error": "They weren't checked against measurements. They leave out anharmonicity, expansion, the glass transition and the configurational entropy.", "heat_capacity_j_per_g_k": {"100 K": 0.058, "150 K": 0.169, "200 K": 0.325, "250 K": 0.501, "300 K": 0.68, "400 K": 1.0, "500 K": 1.25, "600 K": 1.43}, "vibrational_entropy_at_300_k_j_per_k_and_mole_of_atoms": 3.93, "zero_point_energy_mev_per_atom": 165.0}, "vibrations": {"method": "Our sums over the same harmonic r²SCAN+rVV10 modes and Allen–Feldman diffusivities of our DFT code, with the cells pooled. A participation ratio is 1 where all atoms share a mode's energy equally.", "known_error": "They weren't checked against measurements. In four cells of various glasses, VASP's wavenumbers agreed within about 5 cm⁻¹ (root mean square). So small a cell describes the lowest band poorly, and overstates a localised mode's participation ratio.", "columns": ["per cent of the modes", "their mean diffusivity in mm²/s", "per cent of the conductivity at 300 K", "their mean participation ratio at Γ"], "by_wavenumber_per_cm": {"0 to 100": [0.1, 9.71, 2.4, null], "100 to 200": [0.6, 5.612, 9.6, 0.14], "200 to 300": [2.4, 2.484, 14.7, 0.3], "300 to 400": [4.4, 1.522, 14.7, 0.48], "400 to 500": [6.4, 1.171, 14.4, 0.47], "500 to 600": [8.0, 1.0, 13.0, 0.51], "600 to 700": [9.4, 0.895, 11.1, 0.53], "700 to 800": [9.8, 0.823, 8.5, 0.56], "800 to 900": [9.8, 0.709, 5.8, 0.52], "900 to 1000": [9.4, 0.52, 3.1, 0.44], "1000 to 1100": [10.3, 0.353, 1.7, 0.41], "1100 to 1200": [10.5, 0.211, 0.8, 0.36], "1200 to 1300": [8.3, 0.122, 0.3, 0.26], "1300 to 1400": [5.0, 0.054, 0.1, 0.13], "1400 to 1500": [2.4, 0.024, 0.0, 0.08], "1500 to 1600": [1.7, 0.015, 0.0, 0.05], "1600 to 1700": [1.3, 0.005, 0.0, 0.03], "1700 to 1800": [0.3, 0.005, 0.0, 0.03]}}, "notes_on_the_results": {"remarks": ["2 of the 6 melts ended with crystallites or stacked layers, and are left out."]}, "run_times": ["r²SCAN+rVV10 relaxation, perturbation theory and Allen–Feldman sums in our DFT code, 4 runs (97 to 101 atoms): 228 to 304 s each on 16 vCPUs (AMD EPYC)."]}